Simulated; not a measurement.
{"material": "amorphous SiO₂/largely crystalline HfO₂ with an oxide layer of 50% Ba and 50% In, at 3.6×10¹⁴ cations/cm²", "family": "thinner and thicker dipole layers between amorphous silica and largely crystalline hafnia", "design": {"dopant": "Ba", "codopant": "In", "share": 50, "cations": 4}, "added_cations_1e14_per_cm2": {"Ba": 1.81, "In": 1.81}, "method": "Learned potentials made this structure. NEP89 quenched the two films, and PET-MAD relaxed them, and then, with every mass set to 25 u, melted the middle of the stack at 5000 K, held it at 3200 K for 4.5 ps, cooled it to 1400 K in 9 ps and then to 100 K, and relaxed it. r²SCAN at 500 eV (PAW, Γ point, dipole correction) then relaxed it for up to 12 steps, towards 0.12 eV/Å. Atoms tagged 0 stayed where the potentials put them, and those tagged 2 moved as one body. The undoped stacks' and crystalline oxides' values were calculated beforehand in the DFT code, with the same PAW files. A threshold shift is the vacuum step of a blank, which is the same stack with a layer of HfO₂, less this stack's. The blank's layer has as many cations as this one. What HSE06 adds to the blank is taken from a blank with eight. No cell was tested for whether bonds still join the silica to the hafnia.", "check_against_measurements": "At this dose the method failed its check. With La, Al and Y, mean shifts from the blank were 0.165 V off, where predicting no shift gives 0.166, though the three came out in the measured order. From the stack with no layer, which wasn't the check's zero, they were 0.05 V off. The measured values were interpolated or scaled from other doses, and the other elements and quantities are unchecked at this one. No measured shift was compared for Ba. No measured shift was compared for In.", "limits": "There is no silicon channel, gate metal or fixed charge, and the layer was put at the interface by hand. The potentials have no explicit long-range electrostatics. PET-MAD's energies favour large dipoles more than r²SCAN's do, so it probably exaggerates differences between layers. The slab's free faces can set its gap. The melt's height is fixed by an assumed volume for each oxide, which the added thickness mostly repeats.", "note": "This is one small glass. Its step scatters from glass to glass by 0.6 to 1.2 V, depending on the layer, so only the mean of many is a prediction. A state's shares are as the DFT code divides it among the atoms, and another division would give other shares.", "zero_of_the_shifts": "The blank only adds HfO₂ to HfO₂, which should shift nothing, yet its vacuum step lies 0.21 ± 0.05 V from that of the stack with no layer, for an unknown cause. So the zero of these shifts is unsure by about that much, and those from the blank were mostly more negative than the measured ones.", "threshold_shift_of_all_cells_V": {"mean": -0.468, "standard_error": 0.082, "cells": 128, "mean_from_the_stack_with_no_layer": -0.255}, "r2SCAN": {"vacuum_step_hafnia_less_silica_eV": -0.973, "slab_gap_eV": 4.145, "highest_filled_state_shares": {"O": 0.95, "Si": 0.0, "Hf": 0.04, "In": 0.0, "Ba": 0.0}, "lowest_empty_state_shares": {"O": 0.53, "Si": 0.03, "Hf": 0.27, "In": 0.17, "Ba": 0.01}, "threshold_shift_V": -0.879, "largest_force_left_eV_per_angstrom": 0.101, "dopants": {"Ba": {"effective_coordination_number": 6.04, "oxygen_bond_angstrom": 2.82, "share_of_its_oxygens_on_Si": 0.62, "share_of_its_oxygens_on_Hf": 0.54}, "In": {"effective_coordination_number": 4.01, "oxygen_bond_angstrom": 2.077, "share_of_its_oxygens_on_Si": 0.38, "share_of_its_oxygens_on_Hf": 0.75}}, "Si_O_Si_bridges": 42, "oxygens_on_one_Si": 12, "O_O_bonds": 0}, "structure_from_the_learned_potentials": {"cell_angstrom": [10.5, 10.5, 28.0], "elements": "O O O O Si O Si O O O O O Si O O Si Si Si O Si Si O O O Si O Si O O Si O O O Si O O O O O Si Si O O Si O O O O O Si Si O O O O O O Si Si O Si O O O Si Si O O Si O O Si O O Hf Hf O O O O O O O O O Hf Hf O Hf O Hf Hf Hf Hf O O Hf O Hf O O O O O O O O Hf Hf O Hf Hf Hf O O O Hf O O O O O O Hf O Hf O O O O O O Hf Hf O O O Hf O O O O Hf Hf O O O In Ba O In O Ba", "tags": "101100001101111010111001000011101101111100010001011101000000111001010010112112121122211212111222212212111212222211222221211211111212212111122212111111111", "positions_angstrom": [[3.898, 8.702, 10.104], [8.443, 6.073, 7.982], [5.768, 4.343, 11.981], [5.523, 9.804, 12.104], [9.724, 2.888, 8.464], [2.887, 0.908, 8.168], [4.263, 3.494, 7.136], [10.034, 6.24, 5.972], [0.602, 8.814, 10.411], [3.221, 1.983, 15.816], [4.219, 4.968, 6.469], [9.85, 6.548, 10.417], [3.498, 1.793, 9.417], [4.622, 6.389, 10.943], [1.575, 4.786, 14.603], [7.697, 0.242, 5.993], [2.083, 1.32, 11.979], [8.454, 5.959, 6.349], [8.47, 0.884, 11.905], [3.062, 5.457, 14.732], [5.069, 5.764, 12.381], [3.634, 6.554, 8.331], [2.22, 6.694, 6.166], [0.55, 0.853, 11.778], [1.938, 1.7, 7.082], [7.77, 4.581, 5.759], [6.352, 8.117, 6.253], [4.83, 7.526, 6.108], [7.718, 5.048, 10.291], [7.919, 1.26, 10.427], [8.23, 3.722, 12.576], [3.028, 2.708, 6.38], [8.888, 8.724, 9.085], [9.006, 5.569, 9.436], [8.655, 2.882, 7.276], [9.171, 1.794, 9.547], [6.058, 6.723, 13.252], [3.833, 5.293, 13.323], [3.043, 0.0, 11.968], [9.834, 0.915, 12.823], [7.491, 9.409, 8.636], [9.236, 10.458, 5.55], [0.541, 7.594, 8.067], [3.58, 7.984, 16.191], [6.641, 9.567, 5.521], [3.904, 3.24, 8.728], [10.012, 4.357, 9.098], [7.198, 10.328, 9.978], [6.643, 8.289, 7.836], [3.562, 7.104, 9.922], [7.215, 3.931, 11.372], [3.642, 9.534, 15.777], [7.672, 0.173, 7.627], [0.451, 7.271, 12.677], [0.144, 10.117, 7.834], [0.609, 8.67, 5.666], [5.844, 3.1, 6.965], [0.024, 8.908, 8.915], [0.727, 7.261, 6.467], [7.322, 1.73, 5.441], [0.674, 7.28, 11.097], [2.494, 2.181, 10.643], [2.09, 6.717, 10.528], [1.306, 0.767, 5.909], [0.179, 10.134, 6.204], [4.331, 9.991, 11.07], [0.671, 2.4, 7.882], [8.748, 10.162, 17.397], [3.73, 6.478, 6.733], [7.495, 7.1, 5.707], [4.598, 0.783, 10.051], [7.357, 3.101, 6.347], [8.038, 8.325, 15.373], [1.5, 3.324, 17.241], [7.381, 7.069, 22.131], [10.022, 3.675, 17.922], [5.105, 7.34, 16.403], [8.529, 1.819, 22.559], [10.053, 2.155, 13.855], [8.855, 3.571, 20.746], [8.071, 3.829, 17.575], [10.428, 8.7, 18.738], [3.279, 5.316, 22.556], [0.881, 3.566, 20.553], [0.842, 8.819, 22.511], [3.838, 0.586, 17.038], [8.359, 3.613, 14.591], [8.53, 8.817, 22.559], [6.463, 3.342, 18.516], [6.13, 3.571, 20.546], [5.918, 7.144, 18.373], [1.231, 2.54, 15.226], [1.176, 6.903, 18.429], [7.381, 3.569, 22.132], [3.285, 8.823, 22.555], [6.089, 8.821, 22.5], [4.721, 8.821, 21.026], [7.502, 1.802, 14.909], [9.973, 8.82, 21.037], [3.284, 1.82, 22.555], [5.828, 0.345, 16.998], [3.6, 3.569, 20.738], [7.457, 6.476, 17.167], [7.268, 1.688, 19.032], [4.566, 2.465, 18.31], [3.605, 7.07, 20.746], [2.266, 2.097, 13.381], [4.72, 1.821, 21.025], [7.384, 0.068, 22.132], [0.84, 1.821, 22.514], [9.972, 1.82, 21.038], [2.134, 3.568, 22.136], [6.839, 10.316, 18.551], [0.378, 0.912, 16.238], [8.853, 7.072, 20.741], [6.084, 5.32, 22.503], [2.134, 7.069, 22.136], [6.131, 7.068, 20.544], [0.883, 7.072, 20.552], [0.078, 7.047, 16.592], [3.604, 0.072, 20.739], [2.329, 0.307, 18.231], [6.613, 4.478, 15.086], [2.139, 0.069, 22.137], [2.446, 5.426, 18.743], [8.834, 8.024, 17.178], [5.218, 5.196, 18.767], [10.096, 1.874, 18.896], [9.989, 3.626, 15.863], [0.836, 5.324, 22.504], [2.682, 7.829, 17.522], [8.527, 5.322, 22.555], [4.718, 5.319, 21.028], [3.289, 4.02, 17.743], [6.088, 1.822, 22.499], [5.068, 8.917, 18.897], [10.163, 5.439, 18.854], [6.919, 6.424, 15.167], [7.55, 8.387, 18.716], [8.857, 0.069, 20.746], [0.883, 0.068, 20.556], [6.132, 0.069, 20.546], [0.414, 0.187, 18.209], [9.968, 5.323, 21.031], [6.902, 2.506, 10.604], [2.83, 7.061, 15.013], [8.749, 5.793, 14.49], [8.854, 0.392, 15.483], [5.065, 1.728, 13.798], [3.799, 4.79, 15.998], [0.206, 6.423, 14.566], [9.593, 10.087, 13.722], [7.767, 8.648, 12.372]]}, "structure_after_r2SCAN": {"cell_angstrom": [10.5, 10.5, 28.0], "elements": "O O O O Si O Si O O O O O Si O O Si Si Si O Si Si O O O Si O Si O O Si O O O Si O O O O O Si Si O O Si O O O O O Si Si O O O O O O Si Si O Si O O O Si Si O O Si O O Si O O Hf Hf O O O O O O O O O Hf Hf O Hf O Hf Hf Hf Hf O O Hf O Hf O O O O O O O O Hf Hf O Hf Hf Hf O O O Hf O O O O O O Hf O Hf O O O O O O Hf Hf O O O Hf O O O O Hf Hf O O O In Ba O In O Ba", "tags": "101100001101111010111001000011101101111100010001011101000000111001010010112112121122211212111222212212111212222211222221211211111212212111122212111111111", "positions_angstrom": [[3.877, 8.674, 10.049], [8.443, 6.073, 7.982], [5.68, 4.214, 11.799], [5.426, 9.778, 12.09], [9.724, 2.888, 8.464], [2.887, 0.908, 8.168], [4.263, 3.494, 7.136], [10.034, 6.24, 5.972], [0.607, 8.804, 10.4], [3.097, 1.815, 15.655], [4.219, 4.968, 6.469], [9.799, 6.56, 10.387], [3.492, 1.796, 9.408], [4.568, 6.304, 10.824], [1.437, 4.605, 14.341], [7.697, 0.242, 5.993], [1.981, 1.248, 11.846], [8.454, 5.959, 6.349], [8.355, 0.838, 11.803], [2.918, 5.264, 14.5], [4.964, 5.61, 12.225], [3.634, 6.554, 8.331], [2.22, 6.694, 6.166], [0.454, 0.8, 11.588], [1.938, 1.7, 7.082], [7.77, 4.581, 5.759], [6.352, 8.117, 6.253], [4.83, 7.526, 6.108], [7.668, 5.047, 10.228], [7.863, 1.233, 10.322], [8.145, 3.594, 12.413], [3.028, 2.708, 6.38], [8.889, 8.747, 9.094], [8.985, 5.555, 9.424], [8.655, 2.882, 7.276], [9.168, 1.762, 9.51], [5.919, 6.601, 13.079], [3.733, 5.064, 13.122], [2.916, -0.082, 11.838], [9.752, 0.818, 12.646], [7.491, 9.409, 8.636], [9.236, 10.458, 5.55], [0.541, 7.594, 8.067], [3.442, 7.802, 15.872], [6.641, 9.567, 5.521], [3.904, 3.24, 8.728], [10.012, 4.357, 9.098], [7.106, 10.3, 9.938], [6.643, 8.289, 7.836], [3.512, 7.087, 9.885], [7.144, 3.86, 11.216], [3.504, 9.356, 15.486], [7.672, 0.173, 7.627], [0.419, 7.226, 12.619], [0.144, 10.117, 7.834], [0.609, 8.67, 5.666], [5.844, 3.1, 6.965], [0.024, 8.908, 8.915], [0.727, 7.261, 6.467], [7.322, 1.73, 5.441], [0.642, 7.265, 11.052], [2.442, 2.175, 10.582], [2.046, 6.69, 10.478], [1.306, 0.767, 5.909], [0.179, 10.134, 6.204], [4.265, 9.957, 11.026], [0.671, 2.4, 7.882], [8.589, 9.99, 17.134], [3.73, 6.478, 6.733], [7.495, 7.1, 5.707], [4.572, 0.781, 10.058], [7.357, 3.101, 6.347], [7.877, 8.154, 15.137], [1.35, 3.136, 17.043], [7.156, 6.926, 21.776], [9.873, 3.526, 17.663], [4.972, 7.166, 16.071], [8.304, 1.676, 22.204], [9.95, 2.048, 13.68], [8.63, 3.428, 20.391], [7.925, 3.612, 17.226], [10.241, 8.53, 18.429], [3.053, 5.173, 22.201], [0.656, 3.424, 20.198], [0.617, 8.676, 22.156], [3.694, 0.363, 16.797], [8.243, 3.481, 14.426], [8.305, 8.674, 22.204], [6.299, 3.158, 18.177], [5.904, 3.428, 20.191], [5.724, 7.006, 18.057], [1.115, 2.405, 15.032], [1.027, 6.742, 18.126], [7.156, 3.426, 21.777], [3.059, 8.68, 22.2], [5.863, 8.678, 22.145], [4.495, 8.678, 20.671], [7.394, 1.668, 14.697], [9.747, 8.677, 20.682], [3.058, 1.677, 22.2], [5.707, 0.261, 16.672], [3.375, 3.426, 20.383], [7.297, 6.293, 16.942], [7.128, 1.555, 18.754], [4.386, 2.215, 18.151], [3.38, 6.927, 20.391], [2.155, 1.998, 13.248], [4.495, 1.678, 20.67], [7.159, -0.075, 21.777], [0.614, 1.678, 22.159], [9.747, 1.677, 20.683], [1.909, 3.425, 21.781], [6.692, 10.195, 18.231], [0.214, 0.772, 15.987], [8.628, 6.93, 20.386], [5.858, 5.177, 22.148], [1.909, 6.926, 21.781], [5.906, 6.925, 20.189], [0.658, 6.929, 20.197], [-0.069, 6.9, 16.329], [3.378, -0.071, 20.384], [2.149, 0.05, 17.932], [6.438, 4.305, 14.846], [1.913, -0.074, 21.782], [2.245, 5.24, 18.492], [8.67, 7.841, 16.938], [5.016, 5.022, 18.413], [9.906, 1.707, 18.576], [9.908, 3.568, 15.624], [0.611, 5.181, 22.149], [2.576, 7.6, 17.216], [8.301, 5.179, 22.2], [4.492, 5.176, 20.673], [3.135, 3.824, 17.553], [5.863, 1.679, 22.144], [4.863, 8.806, 18.515], [9.953, 5.326, 18.517], [6.754, 6.248, 14.95], [7.34, 8.255, 18.427], [8.631, -0.074, 20.391], [0.657, -0.075, 20.201], [5.906, -0.074, 20.191], [0.243, 0.018, 17.933], [9.743, 5.18, 20.676], [6.852, 2.485, 10.37], [2.708, 6.876, 14.709], [8.587, 5.639, 14.263], [8.728, 0.243, 15.244], [4.987, 1.694, 13.676], [3.613, 4.599, 15.791], [0.059, 6.22, 14.365], [9.539, 9.962, 13.508], [7.648, 8.554, 12.28]]}, "run_times": ["melt and quench of 2 cells with the learned potential PET-MAD, 64 runs (153 atoms): 2,117 to 4,718 s each on 4 vCPUs (AMD EPYC, Intel Xeon).", "r²SCAN relaxation, 128 runs (153 atoms): 93 to 873 s each on 16 vCPUs (AMD EPYC, Intel Xeon).", "HSE06 single point, 4 runs (153 atoms): 339 to 853 s each on 16 vCPUs (AMD EPYC, Intel Xeon)."]}